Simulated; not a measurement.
{"step": "SiCl3OC(CH3)(CHC(CH3)(O))* → SiCl2OC(CH3)(CHC(CH3)(O))* + Cl*", "face": "CoSi(100)", "about": "Part of a network of reactions for the thermal atomic layer deposition of CoSi on itself. The slab was cut from the crystal at rev-vdW-DF2's lattice (a = 4.419 Å), and is 7.5 Å thick, with its lowest 50% of atoms held and Co and Si outermost. In rev-vdW-DF2 it had the lowest surface energy, by only 1 to 3%, of 29 endings of 6 low-index faces that aren't polar, each in its smallest cell, at chemical potentials midway between those of the film's equilibria with its two neighbouring solids. In rev-vdW-DF2's tests of this slab with Cl, CO and an adatom, a finer k-mesh than the energies' moved an energy of adsorption by up to 0.008 eV (0.5%), a wider cell (where the site was the same) by 0.005 eV (0.3%), and more held layers by 0.01 eV (0.7%), where the percentages are of those energies' mean size. The clean slab has no moment in rev-vdW-DF2, but r²SCAN+rVV10 has a magnetic state that is 20 meV an atom lower, which isn't used.", "method": "Plane-wave PAW DFT in our DFT code. rev-vdW-DF2 made the structures and vibrations, from starts that learned potentials proposed, and r²SCAN+rVV10, optB88-vdW and RPBE are single points on those structures. optB88-vdW is close kin to rev-vdW-DF2, so their agreement shows little, and RPBE has no dispersion, so it binds large fragments too weakly. A star marks what is adsorbed. Each fragment is alone in its cell on a clean face, where a film that grows is crowded and rough. Energies are electronic, with no zero-point energy unless they say so. The slab is Co64Si64, with its lowest 64 atoms held, in a cell of 1.56 nm² by 25 Å, with a dipole correction. Its k-mesh is 2×2 shifted for structures and 2×2 shifted for energies, which are extrapolated from a Gaussian smearing of 0.2 eV. Each energy had a search for lower electronic states. rev-vdW-DF2's also tested for a magnet, and the other methods have spin only where it found one. Wavenumbers are with the slab held still, so by the reduced mass the stretch of a bond to one of its atoms is too low, by up to about half where that atom is much the lighter. Reactants and products are each at their lowest found, and apart, from runs that aren't among those timed here. For a metal complex that any cycle doses, a whole silane, H2, O2, O3 and N2O, that is only among the forms in which it lands from the gas. Free molecules and solids were relaxed in rev-vdW-DF2 too, in cells and meshes of their own, and each method has one cutoff for them and the slab. Atoms count as bonded within 1.22 times the sum of their covalent radii plus 0.1 Å, and hollows of different stacking aren't told apart.", "search": "The learned potential PET-MAD began 18 scans and 40 guesses with the bonds half made, and refined the lowest, which it also tried at 24 other places. Another learned potential climbed from 32 copies of the lowest tops. DFT tried 4 of the lowest paths, and a lower one may exist. Moves between sites and conformers are taken to be faster than the step. One calculator jumped between all these structures, which is the likely cause of any warning on its trajectory's energy.", "known_errors": ["Against 15 barriers of small molecules on Ru, Rh, Ir and NiAl, derived from measurements (three are those of functionals that match molecular beams, one of them RPBE), the mean absolute error was 0.41 eV (46% of the mean size) in rev-vdW-DF2, 0.50 (55%) in r²SCAN+rVV10, 0.35 (39%) in optB88-vdW and 0.16 (18%) in RPBE. On average rev-vdW-DF2 put the 7 from the gas 0.56 eV (77%) too low, the 5 splittings on the surface 0.29 eV (31%) too low and the 3 recombinations 0.28 eV (22%) too high. In rev-vdW-DF2, 29 differences between them of over 0.2 eV (0.87 on average) were 58% off, and 86% had the right sign. So rev-vdW-DF2 missed our pass mark (0.2 eV and 25%, with differences under 50% off and 85% right in sign). RPBE met it. Trends between faces are barely tested. No measured case had a halogen, a precursor or a large ligand, or was on Mo or a silicide.", "A random 162 steps were searched again on PET-MAD alone, about three times as hard and from another seed. In rev-vdW-DF2 its top was over 0.1 eV lower (about 14% of a typical barrier) in 24, and that much higher in 11. Only 10 of the lower ones were converged saddles that lead to the products, and those were at most 0.5 eV lower.", "As a test of the program alone, VASP made r²SCAN+rVV10 single points on the same structures for 1099 steps of smaller fragments without spin. Its barriers differed from our DFT code's by a mean 0.004 eV (0.6% of their mean size), and by at most 0.03."], "outcome": "The top is a saddle that was converged on DFT's forces, with a negative curvature along its mode. DFT relaxations from its two sides gave the structures before and after it. Those could stop at 0.05 eV/Å, so either may be a shelf and no true minimum.", "top_above_the_reactants_eV": {"rev-vdW-DF2": 0.65, "r²SCAN+rVV10": 0.74, "optB88-vdW": 0.7, "RPBE": 0.69, "range": "0.09 eV, 13% of their mean size (0.09 eV without RPBE)"}, "top_above_the_free_molecule_eV": {"rev-vdW-DF2": -1.5, "r²SCAN+rVV10": -1.68, "optB88-vdW": -1.53, "RPBE": 0.69, "range": "2.37 eV, 176% of their mean size (0.18 eV without RPBE)", "signs": "differ, but only by RPBE's"}, "reaction_energy_eV": {"rev-vdW-DF2": -1.19, "r²SCAN+rVV10": -1.24, "optB88-vdW": -1.15, "RPBE": -1.25, "range": "0.10 eV, 8% of their mean size (0.09 eV without RPBE)", "signs": "agree"}, "rates": {"about": "By transition-state theory, at kT/h over the highest in free energy of the top and the two sides, with no tunnelling, diffusion or count of equivalent paths. Where two fragments meet, a constant is per site, and is to be multiplied by both coverages. The adsorbate's atoms vibrate harmonically on a rigid slab, with imaginary modes and those under 50 cm⁻¹ raised to that, which understates the entropy of what is loosely bound.", "°C": [200, 300, 400], "forward": {"rev-vdW-DF2_zero_point_change_to_the_top_eV": -0.01, "rev-vdW-DF2_prefactor_over_the_top_at_300_°C_per_s": "4.2e+12", "log10_rate_constant_per_s": {"rev-vdW-DF2": [5.8, 7.0, 7.9], "r²SCAN+rVV10": [4.8, 6.2, 7.2], "optB88-vdW": [5.2, 6.5, 7.5], "RPBE": [5.3, 6.6, 7.5], "range": [1.0, 0.8, 0.7], "range_without_RPBE": [1.0, 0.8, 0.7]}}, "backward": {"rev-vdW-DF2_zero_point_change_to_the_top_eV": -0.02, "rev-vdW-DF2_prefactor_over_the_top_at_300_°C_per_s": "4.8e+12", "log10_rate_constant_per_s": {"rev-vdW-DF2": [-6.7, -3.3, -0.9], "r²SCAN+rVV10": [-8.2, -4.5, -1.9], "optB88-vdW": [-6.9, -3.4, -1.0], "RPBE": [-7.8, -4.2, -1.7], "range": [1.5, 1.2, 1.0], "range_without_RPBE": [1.5, 1.2, 1.0]}}, "from_the_gas": {"about": "Of an ideal gas that is trapped at every collision, and then either leaves or takes this step, on 15 sites a nm².", "collisions_per_site_and_s_at_10_Pa": [5300.0, 4800.0, 4400.0], "log10_chance_per_collision": {"rev-vdW-DF2": [0.0, 0.0, 0.0], "r²SCAN+rVV10": [0.0, 0.0, 0.0], "optB88-vdW": [0.0, 0.0, 0.0], "RPBE": [-14.4, -13.1, -12.1], "range": [14.4, 13.1, 12.1], "range_without_RPBE": [0.0, 0.0, 0.0]}}}, "in_rev-vdW-DF2": {"apart": {"SiCl3OC(CH3)(CHC(CH3)(O))*": "O to 1 Si; C to 1 Co (×2); Cl to 1 Co", "SiCl2OC(CH3)(CHC(CH3)(O))*": "C to 1 Co (×2); O to 1 Si; Si to 1 Co", "Cl*": "Cl to 1 Co and 1 Si"}, "along_the_path": {"before": {"eV_against_the_top_on_the_structures_mesh": -0.43, "parting_Si15–Cl17_Å": 2.04, "bonded": "O to 1 Si; C to 1 Co (×2); Cl to 1 Co"}, "top": {"eV_against_the_top_on_the_structures_mesh": 0.0, "parting_Si15–Cl17_Å": 2.18, "bonded": "O to 1 Si; C to 1 Co (×2); Si to 1 Si; Cl to 1 Co (×2)"}, "after": {"eV_against_the_top_on_the_structures_mesh": -0.86, "parting_Si15–Cl17_Å": 3.76, "bonded": "O to 1 Si; C to 1 Co (×2); Si to 1 Si; Cl to 1 Co (×2)"}}, "at_the_top": {"bonds_to_the_slab_Å": {"O6–Si(s)": [1.78], "C7–Co(s)": [2.12], "C9–Co(s)": [2.06], "Si15–Si(s)": [2.87], "Cl17–Co(s)": [2.48], "Cl18–Co(s)": [2.48]}, "own_bonds_Å": {"C1–C5": 1.48, "C5–O6": 1.32, "C5–C7": 1.41, "C7–C9": 1.46, "C9–C10": 1.51, "C9–O14": 1.42, "O14–Si15": 1.64, "Si15–Cl16": 2.08, "Si15–Cl17": 2.18, "Si15–Cl18": 2.13}, "bader_charge_e": -0.89, "bader_charges_e": {"C1": 0.01, "C5": 0.66, "O6": -1.31, "C7": -0.1, "C9": 0.37, "C10": 0.03, "O14": -1.36, "Si15": 2.71, "Cl16": -0.72, "Cl17": -0.67, "Cl18": -0.69}, "work_function_eV": {"clean": 4.79, "with_it": 4.45}, "d_band_centre_of_the_bonded_atoms_when_clean_eV": -1.05, "largest_move_of_a_slab_atom_Å": 0.27, "wavenumbers_cm-1": "144i 45 66 68 74 92 106 125 140 144 160 182 197 213 221 250 272 295 306 323 378 402 440 468 482 492 566 631 661 857 897 908 960 984 1008 1012 1063 1201 1208 1319 1338 1351 1389 1409 1413 1431 1461 2696 2915 2989 2994 3030 3043 3062", "structure_Å": "C1 0.00 0.00 3.04; H2 0.59 -0.61 3.74; H3 -0.89 0.42 3.53; H4 -0.39 -0.66 2.22; C5 0.79 1.07 2.38; O6 0.06 2.02 1.82; C7 2.18 0.95 2.22; H8 2.58 0.03 2.66; C9 3.19 1.99 2.03; C10 4.53 1.63 2.64; H11 5.36 2.20 2.20; H12 4.75 0.56 2.48; H13 4.50 1.84 3.72; O14 2.80 3.31 2.34; Si15 3.56 4.72 2.70; Cl16 3.45 4.76 4.77; Cl17 2.58 6.65 2.39; Cl18 5.67 4.81 2.43; Si(s) 0.41 2.34 0.10; Co(s) 2.68 1.22 0.18; Si(s) 3.57 5.29 -0.12; Co(s) 2.57 7.43 0.03; Co(s) 5.70 4.35 0.00"}}, "notes": ["SiCl3OC(CH3)(CHC(CH3)(O))* is taken as it lands from the gas, with no full bond from its Si to the slab. A form with one may be much lower, and may be the one in which it lands on another face.", "Whatever has over nine atoms other than H is in a wider cell than the rest. Each energy is taken against its own cell's clean slab."], "run_times": ["a search for a fragment's poses with the learned potential PET-MAD (146 atoms): 1,699 s on 16 vCPUs (AMD EPYC).", "a search for a step's saddles with the learned potential PET-MAD (146 atoms): 4,423 s on 16 vCPUs (AMD EPYC).", "rev-vdW-DF2 search for a saddle and its ends in our DFT code, with the learned potential PET-MAD choosing the steps, 2 runs (146 atoms): 1,767 to 2,690 s each on 16 vCPUs (AMD EPYC).", "rev-vdW-DF2 relaxation of a slab in our DFT code (128 atoms): 64 s on 16 vCPUs (AMD EPYC).", "rev-vdW-DF2 single point on a slab in our DFT code, with a search for lower electronic states, 3 runs (128 to 146 atoms): 55 to 2,153 s each on 16 vCPUs (AMD EPYC).", "r²SCAN+rVV10 single point on a slab in our DFT code, with a search for lower electronic states, 2 runs (128 to 146 atoms): 196 to 384 s each on 16 vCPUs (AMD EPYC).", "optB88-vdW single point on a slab in our DFT code, with a search for lower electronic states, 2 runs (128 to 146 atoms): 63 to 107 s each on 16 vCPUs (AMD EPYC).", "RPBE single point on a slab in our DFT code, with a search for lower electronic states, 2 runs (128 to 146 atoms): 44 to 60 s each on 16 vCPUs (AMD EPYC).", "searches for saddles and their ends with a learned potential, and not DFT (146 atoms): 21 s on one shared H100.", "rev-vdW-DF2 force constants of an adsorbate by finite differences in our DFT code, 3 runs (146 atoms): 1,539 to 1,896 s each on 16 vCPUs (AMD EPYC)."]}